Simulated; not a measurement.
{"formula": "PrRuSi2", "space_group": "P2_1/m", "property": "electric field gradients and quadrupole couplings", "method": {"name": "r²SCAN", "program": "our DFT code", "known_error": "In our tests on 74 crystals, 83 quadrupole couplings of various elements lay typically 10% from the measured ones, and within 25% four times in five, though small ones can be far off."}, "notes": ["The gradients are for atoms at rest. Vzz is the tensor's principal value of largest size. A coupling is the size of eQVzz/h, for the isotope's tabulated quadrupole moment Q (Stone, IAEA, INDC(NDS)-0833, 2021). A site's number counts its element's sites in the structure's order.", "In our tests on five metals of lanthanides with 4f in the core, each relaxed in both codes, our DFT code's and VASP's gradients at atoms other than the lanthanide and Pt differed by up to a quarter, and small ones and their asymmetries by more.", "Any hyperfine field from the 4f moments of Pr is left out.", "The remaining notes are on the crystal's structure and ground state.", "Pr is calculated as trivalent, with its 4f electrons held in the core, so their moment and levels are left out. Its PAW file is pslibrary's, regenerated with an added f projector that was set by agreement with VASP."], "caution": "Some of these results are doubtful; see the notes after them.", "values": {"sites": {"Pr": {"Vzz_1e21_V_per_m2": null}, "Ru": {"Vzz_1e21_V_per_m2": -3.16, "asymmetry": 0.18, "Vzz_axis": "at 64° to its shortest bond (to Si)", "isotope": "101Ru", "quadrupole_coupling_size_MHz": 35.1, "highest_NQR_line_MHz": 10.5}, "Si1": {"Vzz_1e21_V_per_m2": 2.89, "asymmetry": 0.62}, "Si2": {"Vzz_1e21_V_per_m2": -2.12, "asymmetry": 0.62}}}, "structure": {"cell": {"a": 4.494, "b": 4.101, "c": 8.317, "beta": 102.31}, "sites": [["Pr", "2e", 0.09, 0.25, 0.2015], ["Ru", "2e", 0.3804, 0.25, 0.6114], ["Si", "2e", 0.4624, 0.25, 0.9072], ["Si", "2e", 0.8307, 0.25, 0.5066]], "relaxed_in": "r²SCAN", "starting_structure": "a measured one from the Crystallography Open Database"}, "ground_state": {"method": "r²SCAN", "program": "our DFT code", "energy_above_hull_meV_per_atom": 0, "magnetic_order_without_4f_moments": "none"}, "notes_on_the_results": {"notes": ["In 10²¹ V/m², Vzz comes out as +2.38 (asymmetry 0.68) at Pr. That isn't given as a value, since the 4f electrons are frozen as a round shell, which leaves out their own gradient.", "By Löwdin's projections, Ru's d orbitals hold 7.56 electrons, and dxy + dx²−y² − (dxz + dyz)/2 − dz² is −0.01, with z along the axis of Vzz. These counts move charge from anions to cations, so they compare only between sites with like neighbours, and to about 0.03 electron. A positive imbalance makes Vzz more positive, but uneven p orbitals, which aren't counted, often outweigh it.", "At Si1 and Si2, a coarser mesh of k-points may change the gradient by up to a quarter, or by 0.04 × 10²¹ V/m² where it is small.", "The remaining notes are on the crystal's structure and ground state.", "Learned potentials relaxed some other structures of this formula and put them higher, and DFT didn't calculate them, so one may still be lower."]}, "run_times": {"this_property": ["Our DFT code, r²SCAN single point with electric field gradients, 2 runs (8 atoms): 13 s (1,260 k-points) and 21 s (2,640 k-points) on 16 vCPUs (AMD EPYC).", "Our DFT code, r²SCAN single point (8 atoms, 594 k-points): 10 s on 16 vCPUs (AMD EPYC).", "Together these used 12 vCPU-minutes."]}}